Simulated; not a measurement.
{"formula": "MnIrSi", "space_group": "Pnma", "property": "altermagnetism and spin splitting", "method": {"name": "r²SCAN", "program": "dft", "known_error": "Its classing of a given order agreed with a second analysis for all 137 antiferromagnets in our tests, so it is as sure as the calculated order and structure."}, "notes": ["The values leave out spin–orbit coupling.", "The remaining notes are on the crystal's structure and ground state.", "r²SCAN can give a metal moments that are too large, or that the real one lacks, and can choose the wrong order.", "r²SCAN's large moments on Mn made several metals' volumes over 5% too large in our tests."], "caution": "The crystal's structure or ground state is in some doubt; see the notes after the results.", "values": {"is_altermagnet": false, "largest_spin_moment_within_a_sphere_μB": 3.86, "best_other_order_less_best_altermagnet_meV_per_magnetic_atom": -101}, "measured": ["Measured: ordered moment 3.8 μB (for Mn, non-collinear cycloidal magnetic structure, neutron scattering)."], "structure": {"cell": {"a": 6.248, "b": 3.836, "c": 7.12}, "sites": [["Mn", "4c", 0.0239, 0.25, 0.1727], ["Ir", "4c", 0.1609, 0.25, 0.5604], ["Si", "4c", 0.2807, 0.25, 0.8717]], "relaxed_in": "r²SCAN", "starting_structure": "a calculated one from the Materials Project"}, "ground_state": {"method": "r²SCAN", "program": "dft", "energy_above_hull_meV_per_atom": 0, "magnetic_order": "antiferromagnetic"}, "notes_on_the_results": {"notes": ["In the calculated order, spins are opposed in all of the Mn–Mn pairs at 3.13 Å and in half at 3.31 Å. The real crystal's pattern can be another.", "It isn't an altermagnet, since a translation takes one spin's atoms to the other's, which makes the two spins' bands the same at every k-point. Of the orders that were searched, the best altermagnet lies 101 meV per Mn higher. That compares the best order of each sort on the structure and k-points of the search's rougher runs, and so leaves out what each gains by relaxing.", "The remaining notes are on the crystal's structure and ground state.", "In its magnetic order, a distortion shifts atoms by up to 0.01 Å, which is averaged out in the structure that is given."]}}